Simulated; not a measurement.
{"material": "amorphous SiO₂/largely crystalline HfO₂ with an oxide layer of 50% Ag and 50% Tl", "family": "dipole layers between amorphous silica and largely crystalline hafnia", "design": {"dopant": "Ag", "codopant": "Tl", "share": 50}, "added_cations_1e14_per_cm2": {"Ag": 3.63, "Tl": 3.63}, "method": "Learned potentials made this structure. NEP89 quenched the two films, and PET-MAD relaxed them, and then, with every mass set to 25 u, melted the middle of the stack at 5000 K, held it at 3200 K for 4.5 ps, cooled it to 1400 K in 9 ps and then to 100 K, and relaxed it. r²SCAN at 500 eV (PAW, Γ point, dipole correction) then relaxed it for up to 12 steps, towards 0.12 eV/Å. Atoms tagged 0 stayed where the potentials put them, and those tagged 2 moved as one body. The undoped stacks' and crystalline oxides' values were calculated beforehand in the DFT code, with the same PAW files. A threshold shift is the vacuum step of a blank, which is the same stack with a layer of HfO₂, less this stack's.", "check_against_measurements": "This method missed its check: for six elements, differences between mean shifts were 0.32 V off, where 0.25 was allowed and predicting no change gives 0.44. That supports a large change's direction, and not its size. The other quantities are unchecked. No measured shift was compared for Ag. No measured shift was compared for Tl.", "limits": "There is no silicon channel, gate metal or fixed charge, and the layer was put at the interface by hand. The potentials have no explicit long-range electrostatics. PET-MAD's energies favour large dipoles more than r²SCAN's do, so it probably exaggerates differences between layers. The slab's free faces can set its gap. The melt's height is fixed by an assumed volume for each oxide, which the added thickness mostly repeats.", "note": "This is one small glass. Its step scatters from glass to glass by 0.6 to 1.2 V, depending on the layer, so only the mean of many is a prediction. A state's shares are as the DFT code divides it among the atoms, and another division would give other shares.", "zero_of_the_shifts": "The blank only adds HfO₂ to HfO₂, which should shift nothing, yet its vacuum step lies 0.26 ± 0.05 V from that of the stack with no layer, for an unknown cause. So the zero of these shifts is unsure by about that much, and those from the blank were mostly more negative than the measured ones.", "threshold_shift_of_all_cells_V": {"mean": -0.949, "standard_error": 0.081, "cells": 123, "mean_from_the_stack_with_no_layer": -0.672}, "r2SCAN": {"vacuum_step_hafnia_less_silica_eV": -0.723, "slab_gap_eV": 2.706, "highest_filled_state_shares": {"Si": 0.01, "O": 0.4, "Hf": 0.03, "Ag": 0.53, "Tl": 0.03}, "lowest_empty_state_shares": {"Si": 0.01, "O": 0.36, "Hf": 0.08, "Ag": 0.34, "Tl": 0.21}, "threshold_shift_V": -1.055, "largest_force_left_eV_per_angstrom": 0.114, "dopants": {"Ag": {"effective_coordination_number": 2.41, "oxygen_bond_angstrom": 2.202, "share_of_its_oxygens_on_Si": 0.33, "share_of_its_oxygens_on_Hf": 0.67}, "Tl": {"effective_coordination_number": 3.04, "oxygen_bond_angstrom": 2.625, "share_of_its_oxygens_on_Si": 0.5, "share_of_its_oxygens_on_Hf": 0.5}}, "Si_O_Si_bridges": 45, "oxygens_on_one_Si": 6, "O_O_bonds": 0}, "structure_from_the_learned_potentials": {"cell_angstrom": [10.5, 10.5, 29.0], "elements": "Si O O Si O O O O O O O O O O Si O O O O Si O Si O Si O O O Si O O Si O Si Si O O O O O Si O O Si Si Si Si Si O O O O O O Si Si O O O Si Si Si Si O O O O O O Si Si O O O O O Hf O O Hf Hf O O O Hf Hf O Hf O Hf O O Hf O O O O O O O O O O Hf Hf O Hf O Hf Hf Hf O O Hf O O O O O O O O Hf O O O O O O Hf O O Hf O Hf Hf O Hf O Hf Hf Hf O O O Ag O Ag O O Tl Tl O Ag Tl Ag Tl", "tags": "011000001100101101111111010100100110011011101011111001101100001100000110122221121212221222111222221221211121111121112211121121211222111122212122111111111111", "positions_angstrom": [[5.218, 5.362, 8.065], [10.359, 3.744, 12.583], [7.861, 6.189, 9.568], [4.324, 3.213, 6.176], [1.137, 1.319, 5.991], [6.629, 0.207, 6.194], [0.399, 10.289, 8.146], [4.559, 6.758, 7.506], [2.171, 2.991, 10.471], [4.264, 2.39, 12.063], [2.836, 3.386, 5.534], [2.194, 7.564, 6.722], [0.299, 6.389, 12.35], [7.838, 1.337, 8.311], [1.601, 2.096, 9.241], [9.953, 5.088, 10.376], [4.456, 1.588, 6.304], [8.926, 9.435, 9.56], [8.929, 7.9, 11.656], [8.141, 1.133, 12.274], [5.362, 5.699, 9.629], [3.9, 10.275, 9.342], [0.426, 2.801, 14.997], [5.432, 2.545, 13.205], [0.028, 6.51, 5.573], [7.721, 10.097, 11.915], [10.154, 7.907, 7.727], [0.055, 7.937, 11.811], [5.563, 3.87, 5.3], [4.366, 4.037, 7.598], [0.198, 2.416, 13.473], [4.326, 9.26, 6.353], [7.028, 4.199, 6.001], [8.923, 5.068, 9.111], [0.62, 8.245, 10.231], [3.38, 8.829, 8.718], [7.637, 2.713, 6.21], [4.272, 10.125, 10.881], [2.69, 4.408, 12.616], [1.472, 2.885, 6.27], [6.175, 6.284, 11.889], [6.636, 8.236, 10.328], [6.52, 6.606, 10.36], [0.607, 7.782, 6.403], [9.802, 5.12, 12.016], [0.201, 0.11, 6.524], [8.022, 8.953, 10.818], [5.958, 4.078, 13.313], [0.709, 8.991, 12.783], [6.789, 1.693, 12.92], [2.608, 0.807, 9.185], [1.792, 2.91, 7.862], [9.182, 0.542, 6.213], [6.757, 5.466, 13.157], [8.807, 2.121, 9.369], [9.522, 5.233, 7.623], [8.27, 3.617, 9.106], [1.64, 1.904, 12.801], [10.381, 8.952, 8.959], [7.81, 1.194, 6.709], [5.103, 0.162, 6.746], [3.623, 8.076, 7.292], [10.447, 1.99, 9.361], [8.372, 1.827, 10.865], [5.194, 0.178, 8.353], [0.514, 9.245, 5.689], [6.644, 5.122, 7.296], [0.252, 3.848, 5.797], [9.777, 5.136, 6.036], [2.706, 2.922, 12.033], [6.027, 9.972, 17.765], [8.309, 4.967, 5.314], [8.549, 2.299, 18.973], [5.534, 8.457, 21.876], [5.536, 5.738, 21.691], [2.038, 6.992, 23.273], [2.037, 5.738, 21.691], [3.588, 1.799, 19.771], [8.853, 5.711, 19.476], [5.532, 1.737, 23.265], [5.523, 4.449, 17.85], [3.782, 0.444, 23.629], [3.999, 1.556, 17.062], [7.283, 9.574, 22.162], [0.285, 4.329, 22.179], [2.032, 3.212, 21.883], [5.868, 7.676, 15.848], [7.281, 2.884, 23.699], [9.031, 1.737, 23.267], [9.034, 3.215, 21.886], [0.117, 4.736, 20.008], [5.512, 0.812, 16.084], [9.304, 9.943, 18.02], [7.283, 8.138, 23.695], [2.028, 0.488, 21.678], [9.038, 5.743, 21.697], [9.031, 0.49, 21.678], [2.036, 8.459, 21.875], [3.842, 9.714, 20.037], [0.282, 2.883, 23.7], [5.532, 0.486, 21.677], [3.88, 4.756, 19.99], [3.784, 4.327, 22.172], [2.138, 0.416, 19.553], [2.324, 4.135, 17.959], [4.021, 3.08, 18.326], [3.786, 8.14, 23.694], [5.596, 5.816, 19.342], [7.298, 3.259, 17.867], [1.936, 5.33, 19.504], [9.421, 7.433, 18.652], [0.421, 9.7, 20.076], [5.535, 6.99, 23.274], [0.626, 1.708, 19.211], [5.034, 7.039, 17.573], [7.021, 2.038, 16.34], [7.281, 0.442, 23.634], [3.788, 5.695, 23.646], [1.927, 9.997, 17.828], [5.354, 9.444, 15.07], [4.823, 1.902, 14.529], [3.785, 9.575, 22.158], [7.157, 4.595, 19.978], [1.758, 7.137, 18.93], [7.285, 5.695, 23.652], [0.918, 7.901, 16.281], [9.035, 8.461, 21.884], [5.901, 2.191, 18.948], [9.424, 0.728, 19.587], [5.535, 3.211, 21.88], [0.292, 5.696, 23.655], [2.031, 1.737, 23.266], [8.337, 5.269, 12.734], [5.437, 0.382, 19.556], [0.566, 8.564, 18.108], [7.097, 7.137, 19.49], [0.286, 9.577, 22.16], [0.28, 0.442, 23.635], [9.037, 6.994, 23.28], [7.7, 8.737, 18.358], [7.284, 4.329, 22.177], [6.463, 6.347, 14.477], [3.782, 2.884, 23.695], [0.289, 8.14, 23.694], [0.419, 2.508, 17.149], [7.329, 10.012, 20.013], [5.15, 9.795, 12.886], [9.468, 1.342, 13.19], [8.566, 4.867, 17.708], [2.198, 4.775, 14.965], [1.782, 10.01, 15.108], [7.631, 8.001, 16.494], [2.49, 9.7, 11.937], [2.6, 5.843, 10.646], [3.001, 7.356, 16.846], [9.509, 6.247, 15.671]]}, "structure_after_r2SCAN": {"cell_angstrom": [10.5, 10.5, 29.0], "elements": "Si O O Si O O O O O O O O O O Si O O O O Si O Si O Si O O O Si O O Si O Si Si O O O O O Si O O Si Si Si Si Si O O O O O O Si Si O O O Si Si Si Si O O O O O O Si Si O O O O O Hf O O Hf Hf O O O Hf Hf O Hf O Hf O O Hf O O O O O O O O O O Hf Hf O Hf O Hf Hf Hf O O Hf O O O O O O O O Hf O O O O O O Hf O O Hf O Hf Hf O Hf O Hf Hf Hf O O O Ag O Ag O O Tl Tl O Ag Tl Ag Tl", "tags": "011000001100101101111111010100100110011011101011111001101100001100000110122221121212221222111222221221211121111121112211121121211222111122212122111111111111", "positions_angstrom": [[5.218, 5.362, 8.065], [10.539, 3.692, 12.495], [7.922, 6.177, 9.575], [4.324, 3.213, 6.176], [1.137, 1.319, 5.991], [6.629, 0.207, 6.194], [0.399, 10.289, 8.146], [4.559, 6.758, 7.506], [2.305, 2.983, 10.445], [4.4, 2.299, 12.114], [2.836, 3.386, 5.534], [2.194, 7.564, 6.722], [0.407, 6.352, 12.271], [7.838, 1.337, 8.311], [1.631, 2.103, 9.252], [10.066, 5.045, 10.306], [4.456, 1.588, 6.304], [8.933, 9.422, 9.567], [8.983, 7.847, 11.648], [8.221, 1.101, 12.287], [5.41, 5.697, 9.623], [3.904, 10.272, 9.331], [0.613, 2.756, 14.906], [5.548, 2.518, 13.267], [0.028, 6.51, 5.573], [7.812, 10.062, 11.939], [10.154, 7.907, 7.727], [0.112, 7.91, 11.786], [5.563, 3.87, 5.3], [4.366, 4.037, 7.598], [0.352, 2.364, 13.394], [4.326, 9.26, 6.353], [7.028, 4.199, 6.001], [8.967, 5.045, 9.112], [0.645, 8.249, 10.21], [3.38, 8.829, 8.718], [7.637, 2.713, 6.21], [4.305, 10.118, 10.859], [2.866, 4.329, 12.633], [1.472, 2.885, 6.27], [6.268, 6.22, 11.887], [6.672, 8.212, 10.357], [6.58, 6.578, 10.361], [0.607, 7.782, 6.403], [9.95, 5.055, 11.94], [0.201, 0.11, 6.524], [8.069, 8.914, 10.84], [6.11, 4.038, 13.293], [0.747, 8.945, 12.782], [6.89, 1.595, 13.05], [2.607, 0.791, 9.175], [1.792, 2.91, 7.862], [9.182, 0.542, 6.213], [6.937, 5.406, 13.116], [8.814, 2.107, 9.384], [9.522, 5.233, 7.623], [8.289, 3.607, 9.122], [1.773, 1.82, 12.713], [10.381, 8.952, 8.959], [7.81, 1.194, 6.709], [5.103, 0.162, 6.746], [3.623, 8.076, 7.292], [10.468, 1.986, 9.413], [8.326, 1.819, 10.872], [5.194, 0.178, 8.353], [0.514, 9.245, 5.689], [6.644, 5.122, 7.296], [0.252, 3.848, 5.797], [9.777, 5.136, 6.036], [2.85, 2.863, 12.001], [6.799, 9.882, 17.462], [8.309, 4.967, 5.314], [9.356, 2.172, 18.493], [6.293, 8.426, 21.601], [6.294, 5.707, 21.417], [2.796, 6.962, 22.999], [2.796, 5.708, 21.417], [4.344, 1.863, 19.709], [9.616, 5.678, 19.203], [6.291, 1.706, 22.99], [6.264, 4.44, 17.638], [4.541, 0.413, 23.355], [4.804, 1.245, 17.28], [8.042, 9.544, 21.887], [1.044, 4.299, 21.904], [2.79, 3.181, 21.608], [6.468, 7.756, 15.755], [8.04, 2.854, 23.424], [9.79, 1.706, 22.993], [9.793, 3.185, 21.612], [0.87, 4.7, 19.729], [6.097, 0.769, 15.889], [10.083, 9.888, 17.766], [8.042, 8.108, 23.421], [2.786, 0.458, 21.404], [9.797, 5.712, 21.423], [9.79, 0.459, 21.404], [2.795, 8.428, 21.6], [4.582, 9.717, 19.749], [1.041, 2.853, 23.426], [6.291, 0.455, 21.403], [4.641, 4.711, 19.747], [4.543, 4.296, 21.897], [2.931, 0.462, 19.272], [3.106, 4.049, 17.75], [4.813, 3.066, 18.225], [4.545, 8.11, 23.42], [6.361, 5.803, 19.132], [8.024, 3.242, 17.602], [2.688, 5.286, 19.267], [10.177, 7.385, 18.344], [1.214, 9.675, 19.799], [6.294, 6.96, 23.0], [1.373, 1.723, 19.086], [5.684, 7.027, 17.453], [7.539, 2.069, 16.072], [8.04, 0.412, 23.36], [4.546, 5.665, 23.372], [2.58, 10.039, 17.534], [5.877, 9.458, 14.856], [4.974, 1.979, 14.664], [4.544, 9.545, 21.883], [7.941, 4.558, 19.71], [2.526, 7.092, 18.705], [8.044, 5.665, 23.377], [1.666, 7.833, 16.053], [9.794, 8.431, 21.609], [6.719, 2.222, 18.828], [10.186, 0.681, 19.328], [6.294, 3.18, 21.605], [1.051, 5.666, 23.38], [2.79, 1.706, 22.992], [8.476, 5.163, 12.623], [6.176, 0.373, 19.244], [1.333, 8.526, 17.888], [7.876, 7.101, 19.237], [1.045, 9.546, 21.885], [1.038, 0.412, 23.36], [9.796, 6.963, 23.005], [8.481, 8.699, 18.102], [8.043, 4.299, 21.902], [6.777, 6.313, 14.432], [4.541, 2.854, 23.421], [1.048, 8.109, 23.419], [1.002, 2.435, 16.995], [8.076, 9.992, 19.722], [5.249, 9.697, 12.768], [9.594, 1.32, 13.12], [9.309, 4.827, 17.442], [2.538, 4.592, 15.032], [2.456, 9.99, 15.005], [8.304, 7.949, 16.244], [2.539, 9.688, 11.969], [2.829, 5.992, 10.908], [3.685, 7.124, 16.598], [10.115, 6.343, 15.398]]}, "run_times": ["melt and quench of 2 cells with the learned potential PET-MAD, 64 runs (156 atoms): 1,989 to 6,281 s each on 4 vCPUs (AMD EPYC, Intel Xeon).", "r²SCAN relaxation, 124 runs (156 atoms): 122 to 889 s each on 16 vCPUs (AMD EPYC, Intel Xeon).", "HSE06 single point, 4 runs (156 atoms): 450 to 810 s each on 16 vCPUs (AMD EPYC, Intel Xeon)."]}